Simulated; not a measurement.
{"formula": "Y2IrPt3Ga4", "space_group": "P-4m2", "property": "plasma frequency and Fermi velocity", "method": {"name": "r²SCAN", "program": "The DFT code and BoltzTraP2 26.3.1", "known_error": "In our tests on 28 metals, its plasma frequencies missed the measured ones by 13% in the median and were mostly too high, most of all in the magnets Fe and FeSn, at 1.7 and 2.6 times the measured."}, "notes": ["BoltzTraP2 interpolated the bands from 720 irreducible k-points. The sums over the Fermi surface are at 300 K, without spin–orbit coupling. The plasma frequency is Drude's, unscreened. All electrons are taken to have one mean free path λ, which isn't calculated. Correlations that make electrons heavier are left out."], "structure": {"cell": {"a": 4.159, "c": 10.511}, "sites": [["Y", "2g", 0, 0.5, 0.2424], ["Ir", "1a", 0, 0, 0], ["Pt", "1b", 0.5, 0.5, 0], ["Pt", "2g", 0, 0.5, 0.6372], ["Ga", "1c", 0.5, 0.5, 0.5], ["Ga", "1d", 0, 0, 0.5], ["Ga", "2g", 0, 0.5, 0.8697]], "relaxed_in": "r²SCAN", "starting_structure": "a calculated one from the Alexandria database"}, "values": {"plasma_frequency_eV": 4.49, "rms_fermi_velocity_1e5_m_per_s": 4.95, "resistivity_times_mean_free_path_1e-16_ohm_m2": 13.8, "lowest_plasma_frequency_eV": 3.8, "highest_plasma_frequency_eV": 4.79, "resistivity_times_mean_free_path_along_best_axis_1e-16_ohm_m2": 12.3, "resistivity_times_mean_free_path_along_worst_axis_1e-16_ohm_m2": 18.3}, "ground_state": {"method": "r²SCAN", "program": "dft", "energy_above_hull_meV_per_atom": 5, "magnetic_order": "none"}, "notes_on_the_results": {"notes": ["The plasma frequency is 4.79 eV in the ab plane and 3.80 along c, with a root mean square of 4.49. On their own k-mesh, these sums have 0.57 states per eV and atom at the Fermi level.", "The resistivity times λ is 12.3 × 10⁻¹⁶ Ω m² in the ab plane and 18.3 along c, with a harmonic mean of 13.8."]}, "run_times": {"this_property": ["r²SCAN single point with band energies (10 atoms, 256 k-points, bands at 50 k-points): 24 s on 4 vCPUs (AMD EPYC).", "r²SCAN single point with band energies, 6 runs (10 atoms, 256 k-points): from 12 s (bands at 126 k-points) to 28 s (bands at 320 k-points) on 16 vCPUs (AMD EPYC), summing to 2.2 min.", "BoltzTraP2, band interpolation and Boltzmann transport, 4 runs (10 atoms): from 5 s (8 bands, 50 irreducible k-points) to 8 s (9 bands, 720 irreducible k-points) on 4 vCPUs (Intel Xeon), summing to 25 s.", "Together these used 38 vCPU-minutes."]}}